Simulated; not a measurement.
{"what": "The least recoil energy that knocks Cl off a surface, as in sputtering and in the ion step of plasma atomic layer etching", "surface": "Si(111), with one H on each top Si atom, then modified (H replaced by Cl: 3 in the cell, or 2.6 per nm²)", "kick": "It's given to the Cl atom, along the outward normal.", "series": "Other records change the material, its ending, the modifier, its coverage, the kicked atoms or the angle.", "method": "Born–Oppenheimer molecular dynamics in plane-wave PAW DFT, with r²SCAN in VASP, a cutoff of 400 eV and no dipole correction. It has a shifted 2×2 mesh, Gaussian smearing of 0.08 eV, whose free energy it follows, and the PAW files Cl, H and Si.", "search": "The kicked atoms are given one common velocity, and the rest start still, at 0 K. Velocity Verlet moves them on VASP's forces, with no thermostat and a time step that keeps each move under about 0.1 Å. As bonds stretch, the electrons are solved again from spin-polarised starts, and a lower state is taken. A trial near the threshold then goes back to about where that state became the lower. The energy that it still gains is added to the outward motion of the kicked atoms and their ligands. A trial ends once the leading atom has turned back, or has come clear, with whatever it carries, by 2.5 Å more than the covalent radii's sum and at least 4 Å, or by 0.8 Å less once it's over the whole slab and pulled by under 0.2 eV/Å. One that does neither in 1.6 ps or 700 steps, or that nears the slab's next image, counts as not leaving. One that is clear counts as leaving if it has energy to spare. That is its kinetic energy along the normal, less the binding that remains and the numerical drift of the total energy, of which a hot molecule, or one with atoms that weren't kicked, is charged only its rise's share. The binding comes from the slab and the fragment calculated apart, each neutral and as it stands. Kicks are tried until one that takes it off and one that doesn't lie within 6%. That assumes that a stronger kick never does less, which can fail where the atom runs into others or can take them with it. Where that seemed likely, a weaker kick was tried too.", "limits": "This is one site and one direction, and counts only the first flight. What leaves is taken to be neutral, and the electrons stay in their lowest state that was found. Their total spin is free to change, which a real flight may be too quick for, and would then cost more. There are no vibrations, which would spread the threshold, and no spin–orbit coupling, which would lower it for a heavy open-shell atom. It isn't the ion energy at which sputtering begins, since an ion passes on only part of its energy, and that has to be turned outwards.", "check_against_measurements": "Three thresholds in r²SCAN were checked against electron-beam damage. A threshold's largest part is the energy to free an atom, which was checked by 24 elements' cohesive energies, without zero-point or spin–orbit terms. In r²SCAN those are a mean of 0.36 eV (6%) off, and the differences between elements 0.51 eV (25%), of which 94% have the right sign. The three thresholds meet the marks that were set beforehand, but those differences miss theirs, of 20%, so a comparison between elemental solids is rough. Its bonds to other elements weren't checked.", "slab": "Cl₃H₁₅Si₅₄, over 115 Å². The slab was cut from the bulk crystal, with 3 bilayers and an H-capped back. The lowest bilayer and its H are held. The modified layer is the lowest, in r²SCAN+rVV10 in our DFT code, of those that learned potentials proposed after 6,698 trial structures. A plasma leaves a layer that is less ordered, and often thicker. Its lattice is r²SCAN+rVV10's, from our DFT code. Its free atoms were relaxed in r²SCAN in VASP, to a largest force of 0.03 eV/Å.", "threshold_in_r²SCAN": {"eV": 4.8, "between_eV": [4.672, 4.929], "found": "where the spare energy vanishes, by interpolation", "the_Cl_leaves_just_above_it_as": "Cl", "ratio_to_the_frozen_removal_energy": 1.16}, "the_kicked_atoms": {"about": "In r²SCAN, before the kick. Bonds are judged by distance, up to 1.25 times the covalent radii's sum, but none is counted between a compound's cations, and only one for an H on a non-metal. Bader's charges scatter by about 0.1 e between like atoms, and divide a bond between the host's own atoms unreliably.", "kicked_mass_Da": 35.5, "depth_of_the_Cl_under_the_highest_atom_Å": 0.0, "bonds_to_the_rest_Å": {"Cl–Si": [2.08]}, "Bader_charges_e": {"the_kicked_Cl": -0.75, "mean_of_the_atoms_that_hold_it": {"Si": 0.45}}, "the_slab's_gap_on_these_k_points_eV": 1.45}, "frozen_removal_energy": {"about": "The energy to take the kicked atoms far away with every atom frozen, theirs and the slab's, as single points on the r²SCAN structure. The slab and the free atoms are each neutral, and each the lowest that a few starting spins led to. The other methods start from r²SCAN's electronic states, and only rVV10 has long-range dispersion. Nothing relaxes, so it's more than a desorption energy.", "eV": {"r²SCAN": 4.14, "r²SCAN+rVV10": 4.25, "PBEsol": 4.42, "RPBE": 3.9, "HSE06": 4.15}, "the_methods": "agree that it costs energy", "spread_eV": 0.52, "spread_%_of_r²SCAN's": 12.6, "moments_in_r²SCAN_μB": {"free Cl": 1, "the slab that is left": 1.0}}, "trials_in_r²SCAN": [{"kick_eV": 4.672, "outcome": "Cl comes clear, but would fall back", "after_fs": 118, "steps_calculated": 55, "highest_rise_Å": 2.84, "kinetic_energy_along_the_normal_eV": 0.26, "binding_that_remains_eV": 0.39, "spare_eV": -0.16, "gained_by_changes_of_spin_state_eV": 0.01, "drift_of_the_total_energy_%_of_the_kick": 0.7}, {"kick_eV": 4.929, "outcome": "Cl leaves", "after_fs": 95, "steps_calculated": 45, "highest_rise_Å": 2.79, "kinetic_energy_along_the_normal_eV": 0.59, "binding_that_remains_eV": 0.39, "spare_eV": 0.16, "gained_by_changes_of_spin_state_eV": 0.01, "drift_of_the_total_energy_%_of_the_kick": 0.7}, {"kick_eV": 6.103, "outcome": "Cl leaves", "after_fs": 68, "steps_calculated": 34, "highest_rise_Å": 2.8, "kinetic_energy_along_the_normal_eV": 1.93, "binding_that_remains_eV": 0.37, "spare_eV": 1.52, "gained_by_changes_of_spin_state_eV": 0.02, "drift_of_the_total_energy_%_of_the_kick": 0.6}], "the_slowest_flight_that_left": {"about": "In r²SCAN, after the kick of 4.929 eV. The rise, the kinetic energy and the pull are along the normal, for the centre of mass of the kicked atoms with any ligands that hung on them, less any that have broken away. Their moment is that within the PAW spheres, which hold only part of it.", "columns": ["fs", "rise_Å", "kinetic_energy_eV", "the_cell's_potential_energy_eV", "pull_back_eV_per_Å", "moment_μB"], "rows": [[10.27, 0.51, 3.96, 0.94, 2.65, 0.0], [22.81, 1.04, 2.63, 2.14, 2.28, 0.0], [38.21, 1.55, 1.59, 3.12, 1.73, 0.0], [55.81, 2.01, 0.97, 3.78, 0.96, 0.36], [80.01, 2.51, 0.67, 4.12, 0.35, 0.44]], "hardest_pull_eV_per_Å": 2.65, "at_a_rise_of_Å": 0.51, "as_Cl_comes_clear": {"angle_from_the_normal_deg": 0, "kinetic_energy_of_its_sideways_motion_eV": 0.0, "kinetic_energy_of_the_slab_eV": 0.2, "largest_move_of_an_atom_of_the_slab_Å": 0.36}}, "least_energy_of_a_particle_that_could_give_the_kick": {"about": "By the kinematics of one elastic head-on collision, from the r²SCAN threshold. They hold only for one direct hit from behind the atom, as by an electron that has crossed a thin foil, and aren't thresholds for a plasma's ions.", "an_ion_eV": {"He": 13.2, "Ne": 5.19, "Ar": 4.82, "Kr": 5.74, "Xe": 7.17}, "an_electron_keV": 72.4}, "tests_of_the_method": {"The frozen removal energy in r²SCAN on a Γ-centred 3×3 mesh": {"eV": 4.15, "difference_eV": 0.0, "difference_%": 0.0}}, "structure": {"about": "In Å, with atoms counted from 0.", "cell": [[11.531, 0.0, 0.0], [-5.766, 9.986, 0.0], [0.0, 0.0, 24.6]], "symbols": ["Si", "Si", "Si", "Si", "Si", "Si", "Si", "Si", "Si", "Si", "Si", "Si", "Si", "Si", "Si", "Si", "Si", "Si", "H", "H", "H", "H", "H", "H", "H", "H", "H", "Si", "Si", "Si", "Si", "Si", "Si", "Si", "Si", "Si", "Si", "Si", "Si", "Si", "Si", "Si", "Si", "Si", "Si", "Si", "Si", "Si", "Si", "Si", "Si", "Si", "Si", "Si", "Si", "Si", "Si", "Si", "Si", "Si", "Si", "Si", "Si", "H", "H", "H", "H", "Cl", "Cl", "H", "Cl", "H"], "positions": [[1.922, 7.767, 3.496], [5.766, 1.11, 3.496], [3.844, 4.438, 3.496], [5.766, 7.767, 3.496], [9.609, 1.11, 3.496], [7.687, 4.438, 3.496], [-1.922, 7.767, 3.496], [1.922, 1.11, 3.496], [0.0, 4.438, 3.496], [0.0, 6.658, 4.28], [3.844, 0.0, 4.28], [1.922, 3.329, 4.28], [3.844, 6.658, 4.28], [7.687, 0.0, 4.28], [5.766, 3.329, 4.28], [-3.844, 6.658, 4.28], [0.0, 0.0, 4.28], [-1.922, 3.329, 4.28], [1.922, 7.767, 2.0], [5.766, 1.11, 2.0], [3.844, 4.438, 2.0], [5.766, 7.767, 2.0], [9.609, 1.11, 2.0], [7.687, 4.438, 2.0], [-1.922, 7.767, 2.0], [1.922, 1.11, 2.0], [0.0, 4.438, 2.0], [3.843, 6.659, 6.629], [7.686, 0.002, 6.629], [5.765, 3.33, 6.629], [-3.845, 6.659, 6.629], [-5.766, 9.987, 6.629], [-1.922, 3.331, 6.629], [-0.001, 6.658, 6.629], [3.843, 0.002, 6.629], [1.92, 3.331, 6.629], [1.922, 5.549, 7.415], [-0.001, 8.878, 7.415], [3.843, 2.221, 7.415], [5.765, 5.549, 7.415], [3.843, 8.878, 7.415], [7.687, 2.221, 7.415], [-1.923, 5.549, 7.415], [-3.844, 8.878, 7.415], [-0.001, 2.22, 7.415], [5.764, 5.539, 9.768], [3.833, 8.884, 9.768], [7.696, 2.227, 9.767], [-1.933, 5.556, 9.768], [-3.835, 8.884, 9.768], [-0.001, 2.21, 9.768], [1.93, 5.556, 9.767], [-0.001, 8.868, 9.768], [3.833, 2.227, 9.768], [3.842, 4.441, 10.549], [1.921, 7.769, 10.549], [5.765, 1.112, 10.497], [7.687, 4.44, 10.549], [5.765, 7.769, 10.497], [9.608, 1.112, 10.549], [-0.001, 4.44, 10.497], [-1.923, 7.769, 10.549], [1.921, 1.112, 10.549], [3.843, 4.44, 12.039], [1.921, 7.769, 12.039], [9.608, 1.112, 12.039], [-1.923, 7.769, 12.039], [5.765, 1.112, 12.579], [5.765, 7.77, 12.579], [1.921, 1.111, 12.039], [-0.001, 4.441, 12.579], [7.686, 4.44, 12.039]], "held_atoms": [0, 1, 2, 3, 4, 5, 6, 7, 8, 9, 10, 11, 12, 13, 14, 15, 16, 17, 18, 19, 20, 21, 22, 23, 24, 25, 26], "kicked_atoms": [67], "direction_of_the_kick": [0, 0, 1], "moves_of_over_0.2_Å_by_the_end_of_the_trial_at_4.929_eV": {"Si 47": [-0.06, -0.04, 0.24], "Si 52": [0.0, 0.07, 0.24], "Si 53": [0.07, -0.04, 0.24], "Si 56": [0.0, 0.0, 0.36], "Cl 67": [0.0, 0.0, 2.79]}}, "run_times": ["r²SCAN relaxation in VASP (72 atoms): 427 s on 32 vCPUs (AMD EPYC).", "single point in VASP (r²SCAN), 7 runs (71 to 72 atoms): 91 to 346 s each on 32 vCPUs (AMD EPYC, Intel Xeon).", "single points of a free atom or molecule in VASP, in several spin states (r²SCAN) (1 atoms): 31 s on 16 vCPUs (AMD EPYC).", "a leg of a r²SCAN trajectory in VASP, 3 runs (72 atoms): 2,717 to 4,170 s each on 32 vCPUs (AMD EPYC, Intel Xeon).", "single points in VASP (r²SCAN, r²SCAN+rVV10, PBEsol, RPBE), 2 runs (71 to 72 atoms): 191 to 212 s each on 32 vCPUs (AMD EPYC, Intel Xeon).", "single points of a free atom or molecule in VASP, in several spin states (r²SCAN, r²SCAN+rVV10, PBEsol, RPBE) (1 atoms): 41 s on 16 vCPUs (AMD EPYC).", "r²SCAN single point in VASP, with Bader's charges by critic2 (72 atoms): 123 s on 32 vCPUs (AMD EPYC).", "single points in VASP (r²SCAN, HSE06), 2 runs (71 to 72 atoms): 701 to 1,253 s each on 32 vCPUs (AMD EPYC).", "single points of a free atom or molecule in VASP, in several spin states (r²SCAN, HSE06) (1 atoms): 42 s on 16 vCPUs (Intel Xeon)."]}